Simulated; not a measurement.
{"formula": "Ba3CrTa2O9", "space_group": "C2/m", "property": "infrared spectrum", "method": {"name": "r²SCAN+U (U = 1 eV on Cr), from the harmonic vibrations at Γ and the Born charges, with those charges from Berry phases, and with the electronic permittivity in HSE06", "program": "dft", "known_error": "In our tests of r²SCAN on 200 measured infrared and Raman lines of 41 crystals, half of the frequencies were within 1.6% and nine in ten within 7%, soft ones worst, but no intensity was compared with a measurement; none of those tests was on a magnet."}, "notes": ["In our tests HSE06's electronic permittivity was 5% below the measured one in MnO, and 7 to 25% below PBEsol+U's in four oxides.", "By symmetry, the optical modes are 9Ag + 6Bg, seen in Raman spectra alone; and 11Au + 16Bu, seen in infrared spectra alone.", "Only a few kinds of bond are examined in naming a mode's motion, so it may also stretch others.", "The magnetic order has less symmetry than the atoms, and the modes are averaged over its domains, so any splitting that it causes is left out.", "The lines are at their harmonic, transverse frequencies. Stability away from Γ wasn't calculated. Intensities are areas, averaged over directions and for a mole of the formula as it's written. A relative one has the largest as 100, and is null where symmetry forbids the line. Brackets give the direction of the field that is absorbed. Only the main shares of the kinetic energy are given.", "The values leave out spin–orbit coupling.", "The remaining notes are on the crystal's structure and ground state.", "In our tests on oxides, the gap in r²SCAN with a U missed measured ones by 0.5 eV on average, and was about as often too wide as too narrow.", "r²SCAN+U can choose the wrong magnetic order, or give one to a crystal that really has none.", "With a U, an order of the d orbitals can distort a crystal far more than it really does."], "caution": "The crystal's structure or ground state is in some doubt; see the notes after the results.", "structure": {"cell": {"a": 10.263, "b": 5.708, "c": 7.174, "beta": 93.49}, "sites": [["Ba", "2a", 0, 0, 0], ["Ba", "4i", 0.3308, 0, 0.6629], ["Cr", "2c", 0, 0, 0.5], ["Ta", "4i", 0.3385, 0, 0.1735], ["O", "2b", 0, 0.5, 0], ["O", "4e", 0.25, 0.25, 0], ["O", "4i", 0.1892, 0, 0.3179], ["O", "8j", 0.0769, 0.2537, 0.6778]], "relaxed_in": "r²SCAN+U (U = 1 eV on Cr)", "starting_structure": "a calculated one from the Open Quantum Materials Database"}, "values": {"infrared_active_lines": 27, "strongest_line_cm-1": 219, "its_intensity_km_per_mol": 2752, "total_intensity_km_per_mol": 16972, "highest_polar_longitudinal_frequency_cm-1": 817, "lines": [{"frequency_cm-1": 86, "symmetry": "Ag", "relative_intensity": null, "raman_active": true, "kinetic_energy": "Ba 89%"}, {"frequency_cm-1": 93, "symmetry": "Bu (⊥ b)", "relative_intensity": 1, "raman_active": false, "kinetic_energy": "Ba 86%"}, {"frequency_cm-1": 96, "symmetry": "Bg", "relative_intensity": null, "raman_active": true, "kinetic_energy": "Ba 85%"}, {"frequency_cm-1": 99, "symmetry": "Bu (⊥ b)", "relative_intensity": 4, "raman_active": false, "kinetic_energy": "Ba 87%"}, {"frequency_cm-1": 104, "symmetry": "Ag", "relative_intensity": null, "raman_active": true, "kinetic_energy": "Ba 85%"}, {"frequency_cm-1": 104, "symmetry": "Au (∥ b)", "relative_intensity": 0, "raman_active": false, "kinetic_energy": "Ba 81%"}, {"frequency_cm-1": 120, "symmetry": "Bu (⊥ b)", "relative_intensity": 16, "raman_active": false, "kinetic_energy": "Ba 59%, Ta 21%, O 16%"}, {"frequency_cm-1": 123, "symmetry": "Bu (⊥ b)", "relative_intensity": 12, "raman_active": false, "kinetic_energy": "Ba 55%, Ta 24%, O 17%"}, {"frequency_cm-1": 129, "symmetry": "Au (∥ b)", "relative_intensity": 16, "raman_active": false, "kinetic_energy": "O 46%, Ba 43%"}, {"frequency_cm-1": 135, "symmetry": "Au (∥ b)", "relative_intensity": 0, "raman_active": false, "kinetic_energy": "O 59%, Ba 30%"}, {"frequency_cm-1": 140, "symmetry": "Bu (⊥ b)", "relative_intensity": 8, "raman_active": false, "kinetic_energy": "O 67%, Ba 17%, Cr 16%"}, {"frequency_cm-1": 142, "symmetry": "Ag", "relative_intensity": null, "raman_active": true, "kinetic_energy": "O 45%, Ta 43%"}, {"frequency_cm-1": 152, "symmetry": "Bg", "relative_intensity": null, "raman_active": true, "kinetic_energy": "O 47%, Ta 39%"}, {"frequency_cm-1": 154, "symmetry": "Au (∥ b)", "relative_intensity": 2, "raman_active": false, "kinetic_energy": "O 93%"}, {"frequency_cm-1": 165, "symmetry": "Bg", "relative_intensity": null, "raman_active": true, "kinetic_energy": "O 99%"}, {"frequency_cm-1": 193, "symmetry": "Bu (⊥ b)", "relative_intensity": 59, "raman_active": false, "kinetic_energy": "O 53%, Cr 42%"}, {"frequency_cm-1": 204, "symmetry": "Bu (⊥ b)", "relative_intensity": 37, "raman_active": false, "kinetic_energy": "O 52%, Cr 27%, Ta 18%"}, {"frequency_cm-1": 208, "symmetry": "Ag", "relative_intensity": null, "raman_active": true, "kinetic_energy": "Ta 80%"}, {"frequency_cm-1": 219, "symmetry": "Au (∥ b)", "relative_intensity": 100, "raman_active": false, "kinetic_energy": "O 77%, Ta 22%"}, {"frequency_cm-1": 247, "symmetry": "Au (∥ b)", "relative_intensity": 0, "raman_active": false, "kinetic_energy": "O 78%, Cr 19%"}, {"frequency_cm-1": 249, "symmetry": "Bg", "relative_intensity": null, "raman_active": true, "kinetic_energy": "O 56%, Ta 43%"}, {"frequency_cm-1": 249, "symmetry": "Bu (⊥ b)", "relative_intensity": 35, "raman_active": false, "kinetic_energy": "O 61%, Cr 27%"}, {"frequency_cm-1": 255, "symmetry": "Ag", "relative_intensity": null, "raman_active": true, "kinetic_energy": "O 60%, Ta 37%"}, {"frequency_cm-1": 260, "symmetry": "Au (∥ b)", "relative_intensity": 13, "raman_active": false, "kinetic_energy": "O 92%"}, {"frequency_cm-1": 278, "symmetry": "Bu (⊥ b)", "relative_intensity": 62, "raman_active": false, "kinetic_energy": "O 49%, Ta 30%, Cr 16%"}, {"frequency_cm-1": 296, "symmetry": "Bu (⊥ b)", "relative_intensity": 33, "raman_active": false, "kinetic_energy": "O 58%, Cr 41%"}, {"frequency_cm-1": 301, "symmetry": "Au (∥ b)", "relative_intensity": 7, "raman_active": false, "kinetic_energy": "Cr 60%, O 37%"}, {"frequency_cm-1": 348, "symmetry": "Bg", "relative_intensity": null, "raman_active": true, "kinetic_energy": "O 95%"}, {"frequency_cm-1": 365, "symmetry": "Ag", "relative_intensity": null, "raman_active": true, "kinetic_energy": "O 96%"}, {"frequency_cm-1": 399, "symmetry": "Au (∥ b)", "relative_intensity": 0, "raman_active": false, "kinetic_energy": "O 100%"}, {"frequency_cm-1": 410, "symmetry": "Bu (⊥ b)", "relative_intensity": 0, "raman_active": false, "kinetic_energy": "O 99%"}, {"frequency_cm-1": 417, "symmetry": "Ag", "relative_intensity": null, "raman_active": true, "kinetic_energy": "O 94%"}, {"frequency_cm-1": 425, "symmetry": "Bu (⊥ b)", "relative_intensity": 1, "raman_active": false, "kinetic_energy": "O 97%"}, {"frequency_cm-1": 484, "symmetry": "Bu (⊥ b)", "relative_intensity": 19, "raman_active": false, "kinetic_energy": "O 99%", "motion": "stretches Ta–O"}, {"frequency_cm-1": 530, "symmetry": "Au (∥ b)", "relative_intensity": 40, "raman_active": false, "kinetic_energy": "O 100%", "motion": "stretches Ta–O"}, {"frequency_cm-1": 561, "symmetry": "Bu (⊥ b)", "relative_intensity": 75, "raman_active": false, "kinetic_energy": "O 98%", "motion": "stretches Ta–O"}, {"frequency_cm-1": 584, "symmetry": "Bg", "relative_intensity": null, "raman_active": true, "kinetic_energy": "O 97%", "motion": "stretches Ta–O"}, {"frequency_cm-1": 599, "symmetry": "Ag", "relative_intensity": null, "raman_active": true, "kinetic_energy": "O 95%", "motion": "stretches Ta–O"}, {"frequency_cm-1": 611, "symmetry": "Bu (⊥ b)", "relative_intensity": 39, "raman_active": false, "kinetic_energy": "O 96%", "motion": "stretches Ta–O"}, {"frequency_cm-1": 628, "symmetry": "Au (∥ b)", "relative_intensity": 36, "raman_active": false, "kinetic_energy": "O 97%", "motion": "stretches Ta–O"}, {"frequency_cm-1": 784, "symmetry": "Ag", "relative_intensity": null, "raman_active": true, "kinetic_energy": "O 97%", "motion": "stretches Ta–O"}, {"frequency_cm-1": 816, "symmetry": "Bu (⊥ b)", "relative_intensity": 0, "raman_active": false, "kinetic_energy": "O 99%", "motion": "stretches Ta–O"}]}, "ground_state": {"method": "r²SCAN+U", "program": "dft", "energy_above_hull_meV_per_atom": 14, "magnetic_order": "antiferromagnetic"}, "notes_on_the_results": {"notes": ["The Born charges, as means over directions and each element's atoms, are 2.80 for Ba, 2.37 for Cr, 6.80 for Ta and −2.71 for O. A line's dipole needn't follow from the mean Born charges, since their principal values run from −5.30 to −1.75 for O.", "The remaining notes are on the crystal's structure and ground state.", "The crystal's relaxation began in space group P-3m1 with 15 atoms in the primitive cell, and didn't keep that symmetry.", "The lowest calculated mixture of competing phases rests on the fitted energy of Cr, with which that metal's compounds are usually off by 0.1 eV for each of its atoms, and seldom by over 0.3. Alloys and other metal-rich compounds of Cr are left out in r²SCAN+U, and one of them might lower the mixture."]}, "run_times": {"this_property": ["r²SCAN+U finite-difference Γ-point phonons with their ground state (30 atoms, 64 k-points, spin-polarised): 44 min on 16 vCPUs (Intel Xeon).", "r²SCAN+U single point with Berry-phase polarisation, 46 runs (30 atoms, 168 k-points, spin-polarised): 47 s to 4.7 min each on 16 vCPUs, summing to 2.0 h.", "HSE06 single point (30 atoms, 18 k-points, spin-polarised): 15 min on 16 vCPUs (Intel Xeon).", "HSE06 DFPT permittivity and Born charges with their ground state (30 atoms, 18 k-points, further k-points of its own for the field's response, spin-polarised): 20 min on 32 vCPUs (Intel Xeon).", "Together these used 59 vCPU-hours."]}}